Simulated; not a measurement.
{"step": "Ru(CH2CHCH2)2(cod)* → Ru(cyclo[CCH2CH2CHCHCH2CH2CH])(CH2CHCH2)2* + H*", "covered_by": "CH2CHCH2*, 3 in the cell, or 1.9 a nm²", "abbreviations": {"cod": "1,5-cyclooctadiene, C8H12"}, "face": "Ru(0001)", "about": "Part of a network of reactions for the thermal atomic layer deposition of Ru on itself. The slab was cut from the crystal at rev-vdW-DF2's lattice (a = 2.711, c = 4.276 Å), and is 6.4 Å thick, with its lowest 50% of atoms held. In rev-vdW-DF2's tests of this slab with Cl, CO and an adatom, a finer k-mesh than the energies' moved an energy of adsorption by up to 0.01 eV (0.5%), a wider cell (where the site was the same) by 0.01 eV (0.6%), and more held layers by 0.07 eV (3.3%), where the percentages are of those energies' mean size.", "method": "Plane-wave PAW DFT in our DFT code. rev-vdW-DF2 made the structures and vibrations, from starts that learned potentials proposed, and r²SCAN+rVV10, optB88-vdW and RPBE are single points on those structures. optB88-vdW is close kin to rev-vdW-DF2, so their agreement shows little. RPBE has no dispersion, so it binds large fragments too weakly, to the slab and to each other. A star marks what is adsorbed. Energies are electronic, with no zero-point energy unless they say so. PET-MAD ran with D3 dispersion. The slab is Ru100, with its lowest 50 atoms held, in a cell of 1.59 nm² by 27.5 Å, with a dipole correction. Its k-mesh is 2×2 shifted for structures and 3×3 shifted for energies, which are extrapolated from a Gaussian smearing of 0.2 eV. Each energy had a search for lower electronic states. rev-vdW-DF2's also tested for a magnet, and the other methods have spin only where it found one. In a bond or a structure the slab's atoms are marked (s) and the layer's (l), and z is from the slab's highest atom under the layer alone. Atoms count as bonded within 1.22 times the sum of their covalent radii plus 0.1 Å, and hollows of different stacking aren't told apart. Wavenumbers are with the slab held still, so by the reduced mass the stretch of a bond to one of its atoms is too low, by up to about half where that atom is much the lighter. The layer is held still too, so the stretch of a heavy atom's bond to one of its light atoms can be several times too low. The layer's copies are spectators, and whatever the equation names is added to them. Every structure has that same count, which stay whole on the slab but are arranged anew, and its energy is taken against the layer alone, as its own search arranged it, which needn't be the lowest way. What is added can squeeze the spectators into the rest of a small cell, which can cost more than on a wide face at this coverage. Only a metal atom that is added, bare or in a complex, may bond to spectators, and not if one of its ligands is their like. Any other bond to one counts as another species, and so as another step. Whether such a layer would form, or last at a process's temperature, isn't tested here. Each reactant and product is at its lowest found, in a cell of its own with the whole layer. But Ru(CH2CHCH2)2(cod)* was sought by landing the free molecule, so a lower form may lie behind a barrier. A path may pass through such a form, and the values still count from the given one.", "the_layer_alone_in_rev-vdW-DF2": {"copies_by_their_bonds": {"C to 1 Ru (×2); C to 2 Ru": 3}}, "search": "The learned potential PET-MAD began 18 scans and 40 guesses with the bonds half made, tried tops in 64 further arrangements of the spectators, and refined the lowest. DFT tried 3 of its lowest paths, and a lower one may exist. Moves between sites, of the spectators too, are taken to be faster than the step.", "known_errors": ["Against 15 barriers of small molecules on Ru, Rh, Ir and NiAl, derived from measurements (three are those of functionals that match molecular beams, one of them RPBE), the mean absolute error was 0.41 eV (46% of the mean size) in rev-vdW-DF2, 0.50 (55%) in r²SCAN+rVV10, 0.35 (39%) in optB88-vdW and 0.16 (18%) in RPBE. On average rev-vdW-DF2 put the 7 from the gas 0.56 eV (77%) too low, the 5 splittings on the surface 0.29 eV (31%) too low and the 3 recombinations 0.28 eV (22%) too high. In rev-vdW-DF2, 29 differences between them of over 0.2 eV (0.87 on average) were 58% off, and 86% had the right sign. So rev-vdW-DF2 missed our pass mark (0.2 eV and 25%, with differences under 50% off and 85% right in sign). RPBE met it. Trends between faces are barely tested. No measured case had a halogen, a precursor or a large ligand, or was on Mo or a silicide.", "In all 26 whole reactions that were checked against tabulated enthalpies (of metal halides, carbonyls and RuO₄), all four methods put the way from the gaseous precursor to the film too far uphill, by a mean 1.6 to 1.9 eV a molecule (47% to 57% of the mean size). Their spread doesn't show this error, and how it's shared among the steps is unknown.", "That check is of clean faces. Among spectators only two values were checked, water's binding among O on Ru and CO's barrier to burning among O on Rh (with 0.44 of a layer, against the measured 0.5), and the mean absolute error was 0.18 eV (20% of the mean size) in rev-vdW-DF2, 0.33 (37%) in r²SCAN+rVV10, 0.18 (21%) in optB88-vdW and 0.27 (30%) in RPBE. These are too few for a pass.", "A lower arrangement may exist. A fragment that is no step's reactant has seldom had such a start.", "Of 161 random states and tops on covered faces, a search twice as long from another seed found one lower by over 0.1 eV for 29 (18%), by 1.12 eV at most, and only a higher one for 25. It found one for 1 of the 2 that had none.", "In 14 random cases with no spin in the narrower cells, VASP's r²SCAN+rVV10 gave the saddles' heights over their two ends within 0.008 eV of this program's on average (1.0% of their mean size), and 0.04 eV at worst."], "outcome": "The top is a saddle that was converged on DFT's forces, with a negative curvature along its mode. DFT relaxations from its two sides gave the structures before and after it. Those could stop at 0.05 eV/Å, so either may be a shelf and no true minimum.", "top_above_the_reactants_eV": {"covered": {"rev-vdW-DF2": 1.31, "r²SCAN+rVV10": 1.25, "optB88-vdW": 1.42, "RPBE": 2.37, "range": "1.12 eV, 71% of their mean size (0.17 eV without RPBE)"}, "clean": {"rev-vdW-DF2": 0.7, "r²SCAN+rVV10": 0.66, "optB88-vdW": 0.84, "RPBE": 1.2}}, "top_above_the_free_molecule_eV": {"covered": {"rev-vdW-DF2": 0.02, "r²SCAN+rVV10": -0.36, "optB88-vdW": 0.05, "RPBE": 3.09, "range": "3.45 eV, 392% of their mean size (0.41 eV without RPBE)", "signs": "differ"}, "clean": {"rev-vdW-DF2": -0.77, "r²SCAN+rVV10": -1.22, "optB88-vdW": -0.61, "RPBE": 1.68}}, "rise_of_the_top_from_the_clean_face_eV": {"rev-vdW-DF2": 0.79, "r²SCAN+rVV10": 0.86, "optB88-vdW": 0.67, "RPBE": 1.41, "range": "0.74 eV, 79% of their mean size (0.19 eV without RPBE)", "signs": "agree"}, "rates": {"about": "By transition-state theory, at kT/h over the highest in free energy of the top and the two sides, with no tunnelling, diffusion or count of equivalent paths. Where two fragments meet, a constant is per site, and is to be multiplied by both coverages. The adsorbate's atoms vibrate harmonically on a rigid slab, with imaginary modes and those under 50 cm⁻¹ raised to that, which understates the entropy of what is loosely bound. They leave out the layer's own vibrations and the entropy of its arrangements. The products apart have no energy here, so no rise to them is counted.", "°C": [200, 300, 400], "forward": {"rev-vdW-DF2_zero_point_change_to_the_top_eV": -0.2, "rev-vdW-DF2_prefactor_over_the_top_at_300_°C_per_s": "3.8e+12", "log10_rate_constant_per_s": {"rev-vdW-DF2": [0.7, 2.9, 4.4], "r²SCAN+rVV10": [1.3, 3.4, 4.8], "optB88-vdW": [-0.4, 1.9, 3.6], "RPBE": [-10.6, -6.5, -3.6], "range": [11.9, 9.9, 8.4], "range_without_RPBE": [1.7, 1.5, 1.2]}}, "from_the_gas": {"about": "Of an ideal gas that is trapped at every collision, and then either leaves or takes this step, on 15 sites a nm². It assumes a free way to where the path begins, which may be a ready hole in the layer, so the real chance may be orders of magnitude lower.", "collisions_per_site_and_s_at_10_Pa": [4700.0, 4300.0, 4000.0], "log10_chance_per_collision_if_the_way_in_is_free": {"rev-vdW-DF2": [-2.8, -3.1, -3.3], "r²SCAN+rVV10": [0.0, -0.2, -0.6], "optB88-vdW": [-3.1, -3.4, -3.5], "RPBE": [-35.5, -30.1, -26.3], "range": [35.5, 29.9, 25.7], "range_without_RPBE": [3.1, 3.2, 2.9]}}}, "in_rev-vdW-DF2": {"apart": {"Ru(CH2CHCH2)2(cod)*": "C to 1 Ru; C to 3 Ru; H to 1 Ru (×2)"}, "along_the_path": {"before": {"eV_against_the_top_on_the_structures_mesh": -0.37, "parting_C30–H31_Å": 1.11, "bonded": "C to 2 Ru; H to 1 Ru"}, "top": {"eV_against_the_top_on_the_structures_mesh": 0.0, "parting_C30–H31_Å": 1.34, "bonded": "C to 2 Ru; H to 1 Ru (×3); C to 1 Ru"}, "after": {"eV_against_the_top_on_the_structures_mesh": -0.62, "parting_C30–H31_Å": 2.32, "bonded": "Ru to 1 Ru; C to 3 Ru; H to 1 Ru (×3); C to 1 Ru; H to 3 Ru"}}, "at_the_top": {"bonds_to_the_slab_Å": {"C2–Ru(s)": [2.17, 2.46], "H4–Ru(s)": [1.98], "H11–Ru(s)": [1.98], "C30–Ru(s)": [2.32], "H31–Ru(s)": [1.74]}, "own_bonds_Å": {"C2–H4": 1.16, "Ru1–C5": 2.38, "C2–C5": 1.51, "Ru1–C7": 2.39, "C5–C7": 1.38, "Ru1–C10": 2.21, "Ru1–C13": 2.18, "C10–C13": 1.42, "Ru1–C15": 2.25, "C13–C15": 1.41, "Ru1–C18": 2.21, "Ru1–C20": 2.26, "C18–C20": 1.41, "C20–C22": 1.51, "C22–C25": 1.54, "Ru1–C28": 2.23, "C25–C28": 1.53, "Ru1–C30": 2.26, "C28–C30": 1.42, "C30–H31": 1.34, "C30–C32": 1.52, "C18–C35": 1.52, "C32–C35": 1.54}, "bader_charge_e": -0.42, "bader_charges_e": {"Ru1": 0.63, "C2": -0.23, "C5": -0.06, "C7": -0.11, "C10": -0.1, "C13": -0.1, "C15": -0.11, "C18": -0.08, "C20": -0.09, "C22": 0.06, "C25": 0.05, "C28": -0.12, "C30": -0.25, "C32": 0.06, "C35": 0.05}, "work_function_eV": {"the_layer_alone": 4.36, "with_it": 3.57}, "wavenumbers_cm-1": "331i 40 45 69 85 110 137 166 171 194 206 211 247 252 258 264 288 297 313 329 338 350 363 370 406 418 436 472 482 548 555 559 581 605 671 694 718 721 749 791 804 817 819 843 851 860 880 889 904 929 934 954 961 976 983 988 994 1007 1038 1055 1093 1098 1139 1140 1164 1182 1204 1207 1221 1224 1258 1264 1268 1281 1293 1305 1312 1347 1356 1362 1371 1413 1430 1445 1453 1460 1468 1475 1498 1567 2347 2698 2744 2807 2823 2870 2894 2909 2930 2939 2942 2953 2969 2975 3006 3016 3019 3035 3044 3094 3135", "to_the_nearest_spectators_Å": ["H33–H(l) 2.30", "H4–H(l) 2.32", "C13–H(l) 2.94"], "structure_Å": "Ru1 0.00 0.00 3.09; C2 -2.55 -1.78 1.86; H3 -3.51 -2.29 2.15; H4 -1.81 -2.67 1.88; C5 -2.20 -0.91 3.04; H6 -2.24 -1.43 4.00; C7 -2.35 0.46 3.08; H8 -2.64 1.00 2.17; H9 -2.56 0.95 4.03; C10 1.98 -0.94 2.81; H11 2.56 -0.70 1.90; H12 2.64 -0.86 3.68; C13 0.96 -1.93 2.80; H14 0.65 -2.47 1.88; C15 0.19 -2.07 3.97; H16 0.65 -1.96 4.95; H17 -0.65 -2.76 3.95; C18 1.14 0.57 4.89; H19 1.63 -0.32 5.28; C20 -0.23 0.70 5.22; H21 -0.68 -0.10 5.81; C22 -0.86 2.06 5.38; H23 -1.94 1.96 5.56; H24 -0.47 2.54 6.30; C25 -0.61 2.97 4.16; H26 0.21 3.67 4.35; H27 -1.50 3.60 3.98; C28 -0.32 2.20 2.88; H29 -1.05 2.44 2.09; C30 0.97 1.91 2.36; H31 1.08 2.79 1.36; C32 2.23 2.15 3.18; H33 3.06 1.59 2.72; H34 2.51 3.21 3.10; C35 2.08 1.74 4.67; H36 1.76 2.61 5.26; H37 3.08 1.47 5.05; Ru(s) -1.58 -3.01 -0.05; Ru(s) -2.91 -0.75 -0.01; Ru(s) 2.50 -0.71 -0.09; Ru(s) 1.16 1.62 0.07; H(l) 4.67 -0.05 2.64; H(l) -2.83 -4.61 2.66; H(l) 2.33 -4.52 2.50"}}, "notes": ["In RPBE the reactant lies above the free molecule at this structure, so barriers and rates from that state mean little there."], "doubts": ["The barrier to getting through the layer from the gas has no estimate here, and may be what limits this step.", "Some of these results are doubtful; see the notes after them."], "notes_on_the_results": {"doubts": ["On PET-MAD 13 of 112 starts of Ru(CH2CHCH2)2(cod)* on the clean face broke up, so it may split as it lands. Its state is only the lowest that stayed whole."]}, "run_times": ["a search for a fragment's layers with the learned potential PET-MAD (212 atoms): 12,002 s on 16 vCPUs (Intel Xeon).", "anneals by molecular dynamics, and relaxations with a learned potential, and not DFT (124 atoms): 135 s on one shared H100.", "relaxations with a learned potential, and not DFT (124 atoms): 1 s on one shared H100.", "rev-vdW-DF2 relaxation of a slab in our DFT code, 4 runs (124 atoms): 267 to 619 s each on 16 vCPUs (Intel Xeon).", "rev-vdW-DF2 single point on a slab in our DFT code, with a search for lower electronic states, 4 runs (124 to 161 atoms): 49 to 2,144 s each on 16 vCPUs (AMD EPYC, Intel Xeon).", "a search for a fragment's poses with the learned potential PET-MAD (137 atoms): 1,658 s on 16 vCPUs (Intel Xeon).", "a search for a step's saddles with the learned potential PET-MAD, 2 runs (137 to 161 atoms): 3,436 to 3,453 s each on 16 vCPUs (AMD EPYC, Intel Xeon).", "a search for a fragment's poses among spectators with the learned potential PET-MAD (161 atoms): 582 s on 16 vCPUs (AMD EPYC).", "rev-vdW-DF2 search for a saddle and its ends in our DFT code, with the learned potential PET-MAD choosing the steps (161 atoms): 2,868 s on 16 vCPUs (AMD EPYC).", "r²SCAN+rVV10 single point on a slab in our DFT code, with a search for lower electronic states, 2 runs (124 to 161 atoms): 367 to 499 s each on 16 vCPUs (AMD EPYC).", "optB88-vdW single point on a slab in our DFT code, with a search for lower electronic states, 2 runs (124 to 161 atoms): 136 to 197 s each on 16 vCPUs (AMD EPYC).", "RPBE single point on a slab in our DFT code, with a search for lower electronic states, 2 runs (124 to 161 atoms): 111 to 310 s each on 16 vCPUs (AMD EPYC, Intel Xeon).", "rev-vdW-DF2 force constants of an adsorbate by finite differences in our DFT code, 7 runs (161 atoms): 1,391 to 2,784 s each on 16 vCPUs (AMD EPYC, Intel Xeon)."]}